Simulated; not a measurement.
{"formula": "SrNi4P2", "space_group": "Cmmm", "property": "Bader charges", "method": {"name": "r²SCAN, with Bader's analysis of the density", "program": "our DFT code", "known_error": "In our tests on over 100 crystals, our DFT code's and VASP's mean charges of an element differed by 0.01 e in the median, and by about 0.3 e at most, in perchlorates, where our DFT code's match a calculation with all the electrons."}, "notes": ["A Bader charge is not an oxidation state: in a salt it's usually smaller, and in an alloy it also counts how the atoms share the space.", "Our own script averages the atoms' charges, and gives any maximum of the density on a bond between two like atoms of a non-metal or metalloid to those atoms.", "Electrons between the atoms, as in an electride, count as an atom's unless the density has a maximum there."], "values": {"mean_charges_e": {"Sr": 1.43, "Ni": 0.01, "P": -0.74}, "mean_basin_volumes_Å3": {"Sr": 17.9, "Ni": 12.0, "P": 19.2}}, "structure": {"cell": {"a": 3.897, "b": 13.765, "c": 3.894}, "sites": [["Sr", "2a", 0, 0, 0], ["Ni", "4i", 0, 0.3067, 0], ["Ni", "4j", 0, 0.1936, 0.5], ["P", "4j", 0, 0.3765, 0.5]], "relaxed_in": "r²SCAN", "starting_structure": "a calculated one from the Alexandria database"}, "ground_state": {"method": "r²SCAN", "program": "our DFT code", "energy_above_hull_meV_per_atom": 72, "magnetic_order": "none"}, "run_times": {"this_property": ["Our DFT code, r²SCAN single point with Bader charges (7 atoms, 972 k-points): 46 s on 4 vCPUs (Intel Xeon)."]}}